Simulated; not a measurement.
{"material": "amorphous Si₄₃N₂₉H₂₈ at 2.331 g/cm³", "family": "covalent amorphous films", "design": {"base": "Si", "second": "N", "second_percent": 29, "third": "H", "third_percent": 28, "fourth": null, "fourth_percent": 0, "packing": 93}, "nominal_atomic_percent": {"H": 28.0, "N": 29.0, "Si": 43.0}, "method": "One cell of this glass, which learned potentials quenched from the melt and DFT then relaxed. One cell's values scatter about the glass's. Springs hindered gas molecules from forming while it was hot, and where there is Si they also hinder any O from bonding to C or H. The density is an input. So fast a quench leaves far more dangling bonds than a real film has, and the composition may really crystallise or unmix. VASP then calculated the cells in r²SCAN+rVV10 at one k-point, without spin. A cell counts as relaxed if no force is over 0.15 eV/Å. A learned potential proposes how the ions follow a strain or a field, and directions in which it slides are pinned. That can leave one cell's modulus a fifth too high. The moduli are Voigt's averages, an upper bound. Neighbours are counted within 0.4 Å of the sum of their covalent radii but not across four-membered rings, and their means are over the atoms other than hydrogen. The mean bond length averages each kind of bond's median, and leaves out bonds to hydrogen. The formation energy is from the elements' crystals and molecules, whose runs had their own cutoff and k-meshes, with no correction. The electrons' responses are plain r²SCAN's. The spectrum is of independent electrons on a finer mesh, with the empty bands raised by HSE06's shift. The index is at 633 nm, from ε∞ in a finite field, with that spectrum's dispersion. A defect's absorption can pull a cell's index below √ε∞.", "check_against_measurements": {"summary": "Against measurements on deposited films, at their measured densities, this method's mean error, and its root-mean-square error in a change, were: Young's modulus 15% high and 31% (9 cases, and 4 with no value); index 31% high and 76% (10 cases, and 7 with no value); dielectric constant κ 4% low and 23% (13 cases, and 1 with no value). Over amorphous materials of all sorts, they were 1% high and 2% for 50 bond lengths, and 1% high and 13% for 53 coordination numbers. The index did no better than predicting no change. No formation energy or thermal conductivity was compared.", "properties": {"Young's modulus": {"bar": "missed, with an error in a change of 31%, against a bar of 22% and 143% for predicting no change", "least_change_taken_as_resolved": "37%"}, "dielectric constant κ": {"bar": "missed, with an error in a change of 23%, against a bar of 15% and 40% for predicting no change", "least_change_taken_as_resolved": "27%"}, "mean bond length": {"bar": "missed, with an error in a change of 2.7% among films, against a bar of 2% and 22% for predicting no change", "least_change_taken_as_resolved": "4%"}, "mean coordination number": {"bar": "missed, with an error in a change of 13% (15% among films), against a bar of 10% and 69% for predicting no change", "least_change_taken_as_resolved": "17%"}}, "failed": {"refractive index": "an error in a change of 76%, against a bar of 3.5% and 18% for predicting no change"}}, "atoms_in_the_cell": {"H": 35, "N": 35, "Si": 53}, "density_g_per_cm3": 2.331, "youngs_modulus_gpa": 115.58, "mean_coordination": 3.602, "mean_bond_length_angstrom": 1.901, "formation_energy_ev_per_atom": -0.471, "pressure_gpa": 2.121, "bulk_modulus_gpa": 83.136, "shear_modulus_gpa": 45.565, "failures": [], "structure_from_the_learned_potential": {"cubic_cell_side_angstrom": 11.279, "positions_angstrom": {"H": [[7.573, 0.472, 3.187], [4.995, 11.22, 3.962], [4.512, 6.093, 7.913], [2.259, 3.554, 1.052], [6.299, 3.817, 1.672], [4.087, 10.222, 6.095], [0.313, 6.335, 6.571], [4.953, 5.569, 1.203], [9.92, 10.996, 4.562], [7.93, 9.607, 4.221], [3.637, 3.721, 3.234], [7.712, 2.069, 2.624], [8.118, 8.589, 5.652], [0.164, 10.925, 6.201], [11.072, 7.913, 3.03], [5.779, 1.669, 1.688], [2.58, 2.76, 10.317], [3.606, 1.307, 4.217], [7.364, 0.264, 5.286], [8.351, 6.656, 8.681], [7.865, 2.202, 5.76], [9.657, 9.397, 2.859], [0.666, 8.625, 6.008], [6.624, 5.88, 7.248], [10.534, 1.53, 10.367], [9.721, 7.708, 6.011], [2.54, 8.186, 2.04], [9.562, 2.054, 4.828], [1.628, 1.119, 8.655], [7.699, 3.586, 7.758], [4.645, 6.331, 10.227], [11.154, 5.067, 8.239], [0.51, 9.593, 3.959], [3.493, 1.981, 2.269], [1.416, 2.406, 2.686]], "N": [[9.124, 4.49, 9.535], [2.178, 6.075, 9.036], [3.231, 8.327, 7.498], [9.188, 5.313, 6.8], [0.854, 1.71, 3.167], [1.828, 6.125, 3.477], [8.533, 0.274, 0.116], [6.473, 4.578, 10.594], [8.488, 7.231, 2.48], [7.438, 6.254, 4.779], [10.355, 1.969, 5.447], [6.094, 3.349, 4.169], [3.803, 3.421, 5.817], [7.101, 2.327, 9.949], [9.049, 3.064, 0.586], [11.048, 6.942, 10.01], [5.593, 7.969, 5.912], [9.574, 8.722, 0.326], [9.603, 5.729, 0.594], [7.307, 9.607, 1.785], [2.559, 5.953, 6.197], [3.4, 8.281, 4.489], [1.805, 3.611, 7.732], [5.755, 7.794, 3.07], [1.836, 6.123, 0.629], [5.449, 10.316, 3.904], [6.562, 7.382, 0.327], [0.056, 4.354, 2.132], [11.254, 7.527, 2.111], [8.535, 4.432, 2.909], [4.588, 5.777, 4.427], [0.48, 4.326, 10.465], [1.729, 1.54, 5.976], [1.102, 3.919, 4.872], [10.306, 5.883, 4.309]], "Si": [[2.233, 4.262, 6.159], [2.309, 9.619, 8.313], [5.874, 6.923, 4.546], [9.795, 1.451, 0.389], [5.653, 5.96, 11.238], [3.035, 6.569, 4.605], [4.567, 4.086, 4.305], [10.615, 8.634, 10.213], [7.143, 3.394, 2.787], [4.07, 8.767, 6.043], [8.684, 5.982, 3.632], [1.202, 4.523, 0.771], [1.53, 9.256, 10.479], [7.993, 3.677, 10.576], [3.15, 6.619, 7.716], [0.634, 2.227, 4.785], [10.271, 6.353, 5.978], [7.565, 5.333, 6.241], [1.512, 6.952, 10.404], [7.393, 0.635, 10.084], [1.139, 1.978, 7.57], [1.157, 4.694, 8.895], [6.948, 11.088, 6.63], [5.149, 3.179, 7.281], [10.323, 5.409, 10.358], [7.905, 8.044, 8.493], [10.607, 10.327, 3.45], [10.122, 1.993, 7.192], [8.674, 0.293, 8.121], [6.982, 8.768, 6.564], [3.754, 1.872, 10.474], [6.999, 7.918, 1.916], [1.605, 7.066, 2.037], [0.169, 0.602, 1.979], [9.718, 9.518, 8.304], [9.654, 4.318, 1.608], [3.838, 0.033, 8.994], [6.857, 3.274, 5.749], [0.356, 9.696, 6.986], [0.455, 5.064, 3.707], [1.918, 11.093, 0.5], [4.966, 0.884, 7.19], [8.261, 9.873, 0.388], [4.396, 1.244, 1.353], [4.505, 9.014, 3.23], [9.142, 3.999, 7.898], [6.776, 8.648, 10.379], [9.756, 7.312, 1.312], [5.614, 3.254, 9.753], [7.096, 10.382, 3.316], [3.42, 1.614, 5.65], [3.973, 10.276, 1.213], [5.375, 10.448, 10.471]]}}, "structure_relaxed_by_dft": {"cubic_cell_side_angstrom": 11.279, "positions_angstrom": {"H": [[7.588, 0.467, 3.205], [4.987, 11.234, 3.935], [4.537, 6.096, 7.932], [2.273, 3.535, 1.055], [6.31, 3.707, 1.63], [4.055, 10.253, 6.088], [0.316, 6.308, 6.585], [5.045, 5.55, 1.312], [9.871, 11.008, 4.587], [7.899, 9.577, 4.241], [3.605, 3.756, 3.19], [7.77, 2.045, 2.724], [8.142, 8.621, 5.696], [0.126, 10.915, 6.214], [11.062, 7.982, 3.019], [6.114, 1.472, 1.374], [2.589, 2.755, 10.311], [3.568, 1.289, 4.169], [7.387, 0.257, 5.273], [8.37, 6.64, 8.687], [7.825, 2.196, 5.736], [9.618, 9.405, 2.881], [0.633, 8.592, 6.007], [6.611, 5.885, 7.257], [10.485, 1.549, 10.333], [9.713, 7.7, 6.031], [2.546, 8.195, 2.03], [9.535, 2.067, 4.833], [1.615, 1.122, 8.682], [7.669, 3.589, 7.759], [4.568, 6.284, 10.336], [11.151, 5.098, 8.259], [0.461, 9.614, 3.992], [3.99, 2.131, 2.273], [1.539, 2.345, 2.725]], "N": [[9.121, 4.479, 9.534], [2.18, 6.079, 9.044], [3.234, 8.324, 7.493], [9.177, 5.304, 6.808], [0.872, 1.709, 3.161], [1.812, 6.136, 3.488], [8.511, 0.274, 0.111], [6.48, 4.599, 10.607], [8.475, 7.231, 2.486], [7.427, 6.261, 4.794], [10.338, 1.975, 5.445], [6.074, 3.359, 4.143], [3.778, 3.413, 5.779], [7.086, 2.338, 9.956], [9.042, 3.061, 0.598], [11.041, 6.955, 10.005], [5.586, 7.993, 5.901], [9.562, 8.721, 0.331], [9.606, 5.735, 0.588], [7.299, 9.609, 1.791], [2.56, 5.952, 6.211], [3.395, 8.295, 4.479], [1.783, 3.607, 7.724], [5.744, 7.799, 3.07], [1.812, 6.126, 0.64], [5.44, 10.326, 3.893], [6.549, 7.392, 0.329], [0.045, 4.362, 2.134], [11.241, 7.529, 2.127], [8.514, 4.45, 2.896], [4.575, 5.787, 4.436], [0.479, 4.334, 10.469], [1.718, 1.532, 5.975], [1.091, 3.916, 4.868], [10.289, 5.868, 4.323]], "Si": [[2.217, 4.261, 6.155], [2.292, 9.604, 8.315], [5.863, 6.932, 4.548], [9.779, 1.452, 0.379], [5.649, 5.952, 0.012], [3.017, 6.585, 4.618], [4.544, 4.099, 4.267], [10.618, 8.648, 10.229], [7.154, 3.367, 2.78], [4.062, 8.791, 6.033], [8.671, 5.988, 3.645], [1.205, 4.511, 0.774], [1.532, 9.275, 10.487], [7.986, 3.685, 10.585], [3.168, 6.614, 7.729], [0.622, 2.221, 4.778], [10.264, 6.342, 5.993], [7.546, 5.325, 6.252], [1.515, 6.971, 10.412], [7.356, 0.639, 10.081], [1.133, 1.967, 7.573], [1.153, 4.698, 8.899], [6.931, 11.084, 6.606], [5.129, 3.198, 7.28], [10.321, 5.417, 10.34], [7.904, 8.022, 8.499], [10.565, 10.355, 3.461], [10.103, 1.969, 7.195], [8.645, 0.271, 8.112], [6.973, 8.763, 6.582], [3.722, 1.818, 10.485], [6.99, 7.921, 1.921], [1.594, 7.079, 2.044], [0.185, 0.6, 1.97], [9.707, 9.503, 8.309], [9.648, 4.326, 1.606], [3.817, 0.027, 8.952], [6.824, 3.276, 5.73], [0.342, 9.675, 6.981], [0.442, 5.065, 3.71], [1.925, 11.165, 0.457], [4.958, 0.894, 7.162], [8.253, 9.872, 0.393], [4.647, 1.238, 1.29], [4.498, 9.025, 3.212], [9.133, 3.982, 7.899], [6.774, 8.653, 10.381], [9.747, 7.318, 1.318], [5.593, 3.265, 9.801], [7.094, 10.375, 3.326], [3.406, 1.608, 5.61], [3.964, 10.327, 1.23], [5.336, 10.418, 10.432]]}}, "run_times": ["melt and quenches on learned NEPs in LAMMPS, and an anneal on PET-MAD-S 1.6, 6 runs (123 to 126 atoms): 5,302 to 8,058 s each on 4 vCPUs (AMD EPYC).", "r²SCAN+rVV10 relaxation in VASP, 6 runs (123 to 126 atoms): 403 to 926 s each on 16 vCPUs (AMD EPYC, Intel Xeon).", "r²SCAN response to a field in VASP, 4 runs (123 to 126 atoms): 1,098 to 1,731 s each on 16 vCPUs (AMD EPYC, Intel Xeon).", "r²SCAN+rVV10 force constants in VASP, 4 runs (123 to 126 atoms): 440 to 873 s each on 16 vCPUs (AMD EPYC, Intel Xeon).", "r²SCAN+rVV10 elastic constants in VASP, 6 runs (123 to 126 atoms): 787 to 1,854 s each on 16 vCPUs (AMD EPYC, Intel Xeon).", "HSE06 levels in VASP, 4 runs (123 to 126 atoms): 101 to 115 s each on 16 vCPUs (AMD EPYC, Intel Xeon).", "r²SCAN optical spectrum in VASP, 4 runs (123 to 126 atoms): 315 to 665 s each on 16 vCPUs (AMD EPYC, Intel Xeon)."]}